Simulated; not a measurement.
{"formula": "Mn4ZnGa3", "space_group": "Pmmm", "property": "relaxed structure and formation energy", "method": {"name": "r²SCAN", "program": "dft", "known_error": "On magnetic metals in our tests, it missed measured formation enthalpies by 0.08 eV per atom and volumes by 2% on average. Its competing phases and elements may have used any of our builds. Put on one zero, their energies agreed within 0.13 meV per atom in nine of ten, but about one magnetic run in fifty ended in another state."}, "notes": ["A learned potential took the relaxation's first steps, and DFT finished it. No distortion of lower symmetry was looked for, except any that an order of spins or orbitals brings, so the crystal may be unstable against one.", "In our tests the cohesive energies of 22 transition metals missed by 0.4 eV per atom on average, and a compound carries its elements' errors in proportion.", "The states at the Fermi level are averaged over about 0.1 eV.", "A label such as Mn1 counts that element's sites, in the structure's order.", "The formation energy is relative to antiferromagnetic δ-Mn (lower in r²SCAN than its usual form), hcp Zn and α-Ga.", "Our list of phases has no other structure of this formula, so none was compared.", "r²SCAN can give a metal moments that are too large, or that the real one lacks, and can choose the wrong order.", "r²SCAN's large moments on Mn made several metals' volumes over 5% too large in our tests."], "caution": "Some of these results are doubtful; see the notes after them.", "values": {"formation_energy_eV_per_atom": -0.196, "energy_above_hull_meV_per_atom": 16, "cohesive_energy_eV_per_atom": 3.06, "band_gap_eV": 0.0, "states_at_fermi_level_per_eV_per_atom": 0.52, "unenhanced_sommerfeld_coefficient_mJ_per_K2_per_mol_of_atoms": 1.23, "density_g_per_cm3": 7.24, "volume_Å3_per_atom": 14.17, "magnetic_order": "antiferromagnetic", "kind_of_order_is_decided_in_this_method": true, "net_moment_μB_per_formula_unit": 0.0, "dimensions_of_bonding": 3, "is_polar": false, "nearest_neighbours_Å": {"Mn–Ga": 2.66, "Mn–Zn": 2.68}, "neighbours": {"Mn1": "4 Ga at 2.66 Å, 4 Zn at 2.68 Å and 4 Mn at 2.81 Å [cuboctahedron]", "Mn2": "8 Ga (4 at 2.68 and 4 at 2.71 Å) and 4 Mn at 2.78 Å [cuboctahedron]", "Mn3": "6 Ga (2 at 2.67 and 4 at 2.68 Å), 2 Zn at 2.70 Å and 4 Mn (2 at 2.78 and 2 at 2.81 Å) [cuboctahedron]", "Zn": "8 Mn (4 at 2.68 and 4 at 2.70 Å) and 4 Ga at 2.77 Å [cuboctahedron]", "Ga1": "8 Mn (4 at 2.67 and 4 at 2.68 Å) and 4 Ga at 2.81 Å [cuboctahedron]", "Ga2": "8 Mn (2 at 2.66, 4 at 2.68 and 2 at 2.71 Å), 2 Zn at 2.77 Å and 2 Ga at 2.81 Å [cuboctahedron]"}, "shortest_distances_of_other_pairs_Å": {"Zn–Zn": 3.63}, "lowest_mixture_of_other_formulas": [{"formula": "MnGa", "space_group": "P4/mmm", "share_of_atoms": 0.5, "formation_energy_eV_per_atom": -0.236, "structure_is_from": "the Materials Project"}, {"formula": "Mn2ZnGa", "space_group": "P4/mmm", "share_of_atoms": 0.5, "formation_energy_eV_per_atom": -0.187, "structure_is_from": "Alexandria"}], "energy_above_that_mixture_meV_per_atom": 16}, "structure": {"cell": {"a": 3.633, "b": 3.945, "c": 7.906}, "sites": [["Mn", "1a", 0, 0, 0], ["Mn", "1c", 0, 0, 0.5], ["Mn", "2r", 0, 0.5, 0.2528], ["Zn", "1f", 0.5, 0.5, 0], ["Ga", "1h", 0.5, 0.5, 0.5], ["Ga", "2s", 0.5, 0, 0.2462]], "relaxed_in": "r²SCAN", "before_relaxation": {"source": "a calculated one from the Alexandria database", "space_group": "Pmmm", "cell": {"a": 2.781, "b": 4.42, "c": 8.842}, "sites": [["Mn", "1a", 0, 0, 0], ["Mn", "1c", 0, 0, 0.5], ["Mn", "2r", 0, 0.5, 0.2538], ["Zn", "1f", 0.5, 0.5, 0], ["Ga", "1h", 0.5, 0.5, 0.5], ["Ga", "2s", 0.5, 0, 0.2472]]}}, "notes_on_the_results": {"notes": ["The hull is built from a list of measured and predicted phases of these elements, in the same method. Most of those were relaxed by a learned potential and then loosely by DFT, which in a few left the potential's cell as it was. Where a further search of such a phase's structure and magnetic order ended lower and lowers the hull, that result counts.", "The crystal's relaxation moved far from the starting structure.", "Against the structure on which the magnetic orders were first compared, the lowest one's relaxation strains the crystal by up to 3.4%."]}, "run_times": {"relaxation_and_ground_state": ["The learned potential PET-OMat, first guess at the structure, which DFT may not use (8 atoms): 9 s on 4 vCPUs (Intel Xeon).", "r²SCAN single point, 15 runs (8 atoms, spin-polarised): from 7 s (80 k-points) to 26 s (420 k-points, light settings) on 4 vCPUs, summing to 4.4 min.", "r²SCAN single point, 21 runs (spin-polarised): from 7 s (16 atoms, 224 k-points, light settings) to 17 s (16 atoms, 216 k-points, light settings) on 16 vCPUs, summing to 3.9 min.", "r²SCAN relaxation, 9 runs (spin-polarised): from 11 s (8 atoms, 392 k-points, 5 steps) to 44 s (16 atoms, 192 k-points, 7 steps) on 16 vCPUs, summing to 4.1 min.", "r²SCAN single point with band energies (16 atoms, 400 k-points, bands at 166 k-points, spin-polarised): 35 s on 16 vCPUs (AMD EPYC).", "Together these used 2.6 vCPU-hours."]}}